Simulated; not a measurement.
{"material": "Ni₅Al₃ with Pd on 3 of 15 Ni sites and In on 4 of 9 Al sites", "family": "alloyed compounds of solder joints and wire bonds", "design": {"compound": "Ni5Al3", "pad_additive": "Pd", "pad_percent": 20, "solder_additive": "In", "solder_percent": 40}, "formula": "Ni12Pd3Al5In4", "started_from": "a structure of the plain compound from a list of calculated crystals, which a learned potential may have relaxed", "space_group_of_that_start": "Cmmm", "method": "r²SCAN, at 0 K, with the cell and atoms relaxed and without spin–orbit coupling", "check_against_measurements": {"summary": "For plain compounds the change of volume passed its check against diffraction, where differences between two missed by 1.6 percentage points (root mean square, 106 crystals), or 2.1 for those of Fe and Co (19). So did an additive's effect on it in alloys without Fe or Co, missing by 0.8 in 10 series. The heat was compared with calorimetry on 52 crystals, and on 11 additions, whose effects it missed by 3.7 kJ for each mole of atoms, against a bar of 2.5, and the energy above rivals is unchecked.", "properties": {"change of volume": {"bar": "missed, with an error in an additive's effect of 1.01 percentage points in alloys with Fe or Co, the only ones that missed, against a bar of 1 and 1.7 for predicting no change", "least_change_taken_as_resolved": "2.2 percentage points"}, "heat of reaction": {"bar": "missed, with an error in a change of 11 kJ for each mole of atoms, against a bar of 8 and 27 for predicting no change", "least_change_taken_as_resolved": "11.1 kJ/mol of atoms"}}}, "warnings": "The compound is in the lowest of the ordered structures that were tried, which isn't always the one that is known, and it may form only when hot or under pressure. Most measured compounds of Cu, Ni, Fe and Co give out more heat than is calculated, so a positive heat needn't mean that one doesn't form. The rivals are the elements and a list of binary compounds, calculated in the same way, with no solid solutions or ternary compounds. Phonons aren't tested.", "volume_change_on_forming_from_the_solid_elements_percent": -11.33, "heat_of_formation_kJ_per_mole_of_atoms": -37.52, "energy_above_its_rivals_kJ_per_mole_of_atoms": 10.64, "rivals_lowest_mixture_by_shares_of_the_atoms": {"Ni3Al": 0.493, "Ni5Al3": 0.208, "Pd2Al": 0.021, "Pd2In3": 0.278}, "largest_move_of_an_atom_on_relaxing_angstrom": 0.29, "largest_strain_of_the_cells_shape_percent": 6.3, "passes_the_test_of_stability": false, "test_of_stability": "On relaxing, no atom moves by over 0.6 Å and the cell's shape strains by at most 12%. The crystal also lies at most 5 kJ for each mole of atoms above its rivals, or, if the compound without additives already lies above its own rivals, at most 5 kJ more than that.", "volume_cubic_angstrom_per_atom": 13.138, "density_g_per_cm3": 8.52, "structure_before_relaxing": {"cell_angstrom": [[6.5076, 0.0, 0.0], [2.8565, 5.8471, 0.0], [2.2998, 1.4361, 8.2796]], "symbols": ["Al", "Al", "Al", "Ni", "Ni", "Ni", "Ni", "Ni", "Al", "In", "In", "Ni", "Ni", "Pd", "Ni", "Pd", "In", "Al", "In", "Ni", "Pd", "Ni", "Ni", "Ni"], "fractional_positions": [[0.5, 0.5, 0.0], [0.57362, 0.57362, 0.64724], [0.75971, 0.75971, 0.01942], [0.0, 0.0, 0.0], [0.83333, 0.33333, 0.16667], [0.66667, 0.16667, 0.83333], [0.89034, 0.443, 0.83333], [0.443, 0.89034, 0.83333], [0.83333, 0.83333, 0.66667], [0.90695, 0.90695, 0.31391], [0.09305, 0.09305, 0.68609], [0.33333, 0.33333, 0.66667], [0.16667, 0.66667, 0.83333], [0.0, 0.5, 0.5], [0.22367, 0.77633, 0.5], [0.77633, 0.22367, 0.5], [0.16667, 0.16667, 0.33333], [0.24029, 0.24029, 0.98058], [0.42638, 0.42638, 0.35276], [0.66667, 0.66667, 0.33333], [0.5, -0.0, 0.5], [0.33333, 0.83333, 0.16667], [0.557, 0.10966, 0.16667], [0.10966, 0.557, 0.16667]]}, "structure_after_relaxing": {"cell_angstrom": [[6.4116, 0.1706, 0.0143], [2.9679, 5.6645, 0.0104], [2.3195, 1.4394, 8.8107]], "symbols": ["Al", "Al", "Al", "Ni", "Ni", "Ni", "Ni", "Ni", "Al", "In", "In", "Ni", "Ni", "Pd", "Ni", "Pd", "In", "Al", "In", "Ni", "Pd", "Ni", "Ni", "Ni"], "fractional_positions": [[0.49828, 0.50356, -0.00604], [0.56437, 0.56786, 0.67812], [0.76341, 0.76241, 0.01119], [-0.00063, 0.00026, -0.00309], [0.83513, 0.35079, 0.14132], [0.6527, 0.1683, 0.84345], [0.87795, 0.45445, 0.84609], [0.46058, 0.88187, 0.84261], [0.84089, 0.82583, 0.68598], [0.90946, 0.9126, 0.29617], [0.09196, 0.0882, 0.70226], [0.32544, 0.33789, 0.68862], [0.16657, 0.65476, 0.84551], [-0.02136, 0.52085, 0.51314], [0.23749, 0.74827, 0.52811], [0.75713, 0.23281, 0.51796], [0.17906, 0.14994, 0.3266], [0.23688, 0.24026, 0.97445], [0.42232, 0.4407, 0.33489], [0.66494, 0.68063, 0.30504], [0.51658, -0.03156, 0.51763], [0.34957, 0.83872, 0.13436], [0.55841, 0.11759, 0.13514], [0.1129, 0.55304, 0.14047]]}, "additives_sites": "One ordered arrangement, the lowest that the learned potential PET-MAD found on relaxing candidates. It also gave the starting volume.", "run_times": ["search of arrangements with the learned potential PET-MAD, 2 runs (24 atoms): 118 to 147 s each on 16 vCPUs (AMD EPYC).", "r²SCAN relaxation of the cell (24 atoms): 1,538 s on 16 vCPUs (AMD EPYC).", "r²SCAN relaxation of the cell (24 atoms): 853 s on 60 vCPUs (AMD EPYC).", "r²SCAN bands in the DFT code (24 atoms): 72 s on 60 vCPUs (AMD EPYC)."]}